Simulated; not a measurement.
{"material": "amorphous B₀.₈Y₀.₂O₁.₅ on GaN", "family": "amorphous insulators on GaN and silicon carbide", "design": {"channel": "GaN", "host": "B", "guest": "Y", "share": 0.2, "nitrogen": 0}, "what": "one cell of amorphous B₀.₈Y₀.₂O₁.₅", "formula": "Y10B40O75", "method": "Quenched from the melt with the learned potential PET-MAD, which also gave the vibrations, and relaxed with its cell in r²SCAN (our DFT code). The gap with vibrations is from one snapshot, so its difference from the gap at rest is noisy. A gap is at Γ. It passes over one filled level for every 20 anions, and up to as many empty ones that are spread over fewer than ten atoms. The optical permittivity is from r²SCAN in VASP.", "check_against_measurements": {"summary": "Barriers for holes were compared with 18 photoemission values from three groups, mostly of simple oxides on GaN. A change of insulator within one group's values was 0.63 eV off, against 1.03 eV for predicting no change, but among the metal oxides alone it was hardly better than predicting no change. Barriers for electrons failed the same check (1.6 eV off, no better than no change), and oxynitrides, the interface's own dipole and the other properties are unchecked.", "properties": {"barrier for holes": {"bar": "missed, with an error in a change of 0.63 eV, where 0.5 was allowed and predicting no change gives 1.03", "least_change_taken_as_resolved": "0.65 eV"}}, "failed": {"barrier for electrons": "an error in a change of 1.63 eV, against a bar of 0.50 and 1.60 for predicting no change"}}, "known_limit": "Against 12 measured cases on GaN and SiC, ten of this method's conduction edges were within about 0.8 eV, as often high as low. MgO's was about 3 eV too low, and that of an oxide of Al and Ti 1.5 eV too high. So a change in the barrier for electrons between insulators was no better than predicting none.", "caveats": ["By our own rule, a cell is partly crystallised if its cations' strongest Bragg peak is over half a perfect crystal's. Glassy ones have 0.15 to 0.4 of it, and some lie between.", "The hybrid's gaps of these glasses can miss those of real films by about 2 eV either way. Silica's is 9.9 eV against a measured 8.9 (Afanas'ev and Stesmans, 2000), and MgO's barriers on GaN are 2.3 eV for holes and 0.1 for electrons, against a measured 1.2 and 2.8 (Supardan and colleagues, 2019)."], "quench_ps": 14.4, "partly_crystallised": false, "density_g_cm3": 2.548, "optical_permittivity_zz": 2.463, "gap_ev": {"r2scan": 5.577, "hse06": 6.687, "dielectric_dependent_pbe0": 8.983, "dielectric_dependent_pbe0_with_vibrations": 8.352}, "cations": {"B": {"anions_around": 3.025, "median_bond_angstrom": 1.372}, "Y": {"anions_around": 6.9, "median_bond_angstrom": 2.33}}, "largest_force_left_ev_angstrom": 0.056, "structure_from_learned_potential": {"lattice_angstrom": [[11.935, 0.0, 0.0], [0.0, 11.935, 0.0], [0.0, 0.0, 11.935]], "sites_fractional": [["Y", 0.964, 0.1154, 0.9364], ["O", 0.5388, 0.7266, 0.8754], ["O", 0.8294, 0.7419, 0.5802], ["O", 0.8194, 0.0629, 0.0444], ["O", 0.968, 0.6668, 0.4518], ["O", 0.8394, 0.8014, 0.3865], ["O", 0.6014, 0.8197, 0.7121], ["B", 0.9523, 0.562, 0.4087], ["O", 0.476, 0.919, 0.3233], ["O", 0.6927, 0.9209, 0.9692], ["O", 0.832, 0.263, 0.8409], ["O", 0.1286, 0.2434, 0.9473], ["O", 0.0382, 0.159, 0.5604], ["O", 0.3417, 0.7855, 0.4937], ["B", 0.4426, 0.1015, 0.9797], ["O", 0.9781, 0.9839, 0.6343], ["B", 0.271, 0.3072, 0.5384], ["B", 0.425, 0.0844, 0.7765], ["Y", 0.3192, 0.9754, 0.4262], ["Y", 0.7597, 0.0667, 0.2304], ["O", 0.7284, 0.6442, 0.2588], ["B", 0.145, 0.9498, 0.0801], ["B", 0.5439, 0.2252, 0.1226], ["B", 0.4281, 0.2161, 0.6197], ["B", 0.207, 0.2852, 0.8677], ["Y", 0.6395, 0.8063, 0.3189], ["B", 0.6076, 0.4549, 0.3807], ["O", 0.6631, 0.4127, 0.2882], ["O", 0.3832, 0.6099, 0.1702], ["B", 0.0055, 0.3777, 0.364], ["B", 0.455, 0.3918, 0.5207], ["B", 0.8751, 0.3685, 0.8666], ["O", 0.3771, 0.024, 0.0303], ["O", 0.6613, 0.5487, 0.4257], ["Y", 0.8294, 0.8568, 0.7188], ["Y", 0.653, 0.1192, 0.5364], ["B", 0.8574, 0.2415, 0.3646], ["O", 0.4451, 0.4812, 0.796], ["O", 0.0147, 0.2386, 0.0975], ["O", 0.076, 0.1316, 0.2531], ["B", 0.0365, 0.0215, 0.2376], ["O", 0.3084, 0.4888, 0.0355], ["B", 0.4975, 0.7951, 0.9577], ["O", 0.4968, 0.6812, 0.3154], ["Y", 0.4713, 0.656, 0.497], ["O", 0.3242, 0.0342, 0.7776], ["B", 0.6347, 0.3897, 0.1809], ["O", 0.718, 0.419, 0.1058], ["O", 0.3947, 0.8418, 0.9439], ["O", 0.0826, 0.0127, 0.0137], ["B", 0.8688, 0.7408, 0.4783], ["B", 0.9891, 0.0975, 0.6414], ["O", 0.1407, 0.982, 0.7522], ["B", 0.7831, 0.9922, 0.9609], ["B", 0.2727, 0.7507, 0.4097], ["O", 0.4866, 0.0668, 0.4563], ["O", 0.004, 0.6721, 0.1905], ["O", 0.5112, 0.4147, 0.4156], ["O", 0.1591, 0.3058, 0.5121], ["B", 0.0003, 0.2395, 0.2174], ["O", 0.012, 0.3421, 0.6411], ["O", 0.8199, 0.4305, 0.9453], ["B", 0.6265, 0.8544, 0.6008], ["B", 0.5481, 0.7308, 0.7617], ["O", 0.1872, 0.8183, 0.3771], ["O", 0.7835, 0.7067, 0.8181], ["O", 0.0343, 0.4838, 0.4004], ["O", 0.315, 0.2753, 0.8791], ["B", 0.0777, 0.595, 0.1348], ["B", 0.0476, 0.359, 0.7486], ["O", 0.8425, 0.9913, 0.8631], ["O", 0.8882, 0.2174, 0.2521], ["O", 0.6199, 0.3877, 0.9316], ["O", 0.7684, 0.1859, 0.6625], ["O", 0.6185, 0.1608, 0.171], ["B", 0.2897, 0.5673, 0.1116], ["O", 0.7698, 0.185, 0.4028], ["O", 0.475, 0.4914, 0.594], ["B", 0.1991, 0.1526, 0.2324], ["O", 0.1892, 0.6179, 0.1403], ["B", 0.6506, 0.8763, 0.0667], ["O", 0.3049, 0.6519, 0.3526], ["O", 0.0074, 0.8296, 0.7517], ["B", 0.0697, 0.2698, 0.5715], ["O", 0.2362, 0.8881, 0.0498], ["O", 0.4692, 0.1983, 0.0384], ["O", 0.5015, 0.2879, 0.5697], ["Y", 0.015, 0.8047, 0.3087], ["O", 0.975, 0.404, 0.826], ["B", 0.3945, 0.6507, 0.2745], ["O", 0.2696, 0.1089, 0.3019], ["O", 0.1551, 0.3307, 0.7739], ["B", 0.7107, 0.4072, 0.9856], ["O", 0.2126, 0.2127, 0.1331], ["O", 0.8516, 0.5317, 0.3582], ["B", 0.843, 0.202, 0.7396], ["O", 0.592, 0.7955, 0.5099], ["O", 0.6906, 0.949, 0.6019], ["O", 0.3372, 0.3867, 0.4963], ["O", 0.6522, 0.9984, 0.3709], ["O", 0.1131, 0.9428, 0.1951], ["O", 0.9518, 0.151, 0.7397], ["O", 0.5078, 0.6471, 0.6933], ["O", 0.9213, 0.32, 0.42], ["B", 0.7452, 0.5798, 0.3475], ["B", 0.0491, 0.923, 0.7142], ["O", 0.9384, 0.9841, 0.272], ["B", 0.4742, 0.5302, 0.7045], ["B", 0.1257, 0.236, 0.062], ["O", 0.0505, 0.3338, 0.2699], ["B", 0.2425, 0.0042, 0.6991], ["O", 0.5369, 0.3421, 0.145], ["O", 0.2579, 0.9955, 0.5903], ["O", 0.6974, 0.8959, 0.1676], ["Y", 0.4333, 0.3905, 0.9517], ["O", 0.0248, 0.5085, 0.0862], ["O", 0.3147, 0.2244, 0.6072], ["Y", 0.8604, 0.5541, 0.1382], ["B", 0.7794, 0.6862, 0.9203], ["B", 0.5359, 0.998, 0.3784], ["O", 0.5555, 0.8116, 0.0563], ["O", 0.7775, 0.6663, 0.0236], ["B", 0.3365, 0.9189, 0.0061], ["O", 0.485, 0.0937, 0.8737], ["O", 0.4762, 0.1319, 0.6827]]}, "structure_after_r2scan": {"lattice_angstrom": [[11.602, 0.628, -0.005], [0.628, 11.737, -0.305], [-0.005, -0.305, 12.111]], "sites_fractional": [["Y", 0.9541, 0.0865, 0.9188], ["O", 0.5841, 0.7044, 0.8723], ["O", 0.8795, 0.7853, 0.5919], ["O", 0.8268, 0.0421, 0.0547], ["O", 0.001, 0.6755, 0.453], ["O", 0.8533, 0.8081, 0.3937], ["O", 0.6318, 0.7947, 0.712], ["B", 0.9591, 0.5714, 0.442], ["O", 0.484, 0.9097, 0.3259], ["O", 0.6748, 0.9275, 0.9895], ["O", 0.8305, 0.2623, 0.8365], ["O", 0.1006, 0.2445, 0.9336], ["O", 0.022, 0.1666, 0.5412], ["O", 0.35, 0.8016, 0.4946], ["B", 0.4417, 0.1061, 0.9671], ["O", 0.0275, 0.9823, 0.6131], ["B", 0.2508, 0.3228, 0.5351], ["B", 0.4377, 0.0908, 0.7618], ["Y", 0.3137, 0.9913, 0.4119], ["Y", 0.7555, 0.0506, 0.2365], ["O", 0.773, 0.5909, 0.3057], ["B", 0.1604, 0.9455, 0.0691], ["B", 0.5316, 0.2185, 0.1263], ["B", 0.4207, 0.2373, 0.6173], ["B", 0.1819, 0.29, 0.8637], ["Y", 0.6606, 0.7879, 0.3275], ["B", 0.5988, 0.4482, 0.3906], ["O", 0.6535, 0.3912, 0.302], ["O", 0.3955, 0.6164, 0.1718], ["B", 0.9728, 0.3814, 0.3473], ["B", 0.4281, 0.406, 0.5143], ["B", 0.8616, 0.3679, 0.8716], ["O", 0.3808, 0.0247, 0.0053], ["O", 0.6611, 0.5223, 0.4532], ["Y", 0.8197, 0.8751, 0.7402], ["Y", 0.6458, 0.1203, 0.5358], ["B", 0.8358, 0.2417, 0.3566], ["O", 0.454, 0.48, 0.7939], ["O", 0.9805, 0.231, 0.0789], ["O", 0.0585, 0.1332, 0.233], ["B", 0.0349, 0.0166, 0.2271], ["O", 0.3196, 0.506, 0.029], ["B", 0.5279, 0.7747, 0.9537], ["O", 0.5205, 0.6661, 0.3175], ["Y", 0.4796, 0.6517, 0.4994], ["O", 0.3602, 0.0146, 0.7495], ["B", 0.6239, 0.3803, 0.1935], ["O", 0.7054, 0.415, 0.1231], ["O", 0.4249, 0.8325, 0.9295], ["O", 0.101, 0.0152, 0.003], ["B", 0.9009, 0.7628, 0.4867], ["B", 0.9989, 0.0966, 0.622], ["O", 0.1872, 0.9379, 0.7338], ["B", 0.76, 0.9989, 0.9735], ["B", 0.2846, 0.7643, 0.4105], ["O", 0.4788, 0.0753, 0.4481], ["O", 0.9922, 0.6601, 0.187], ["O", 0.4878, 0.4429, 0.4179], ["O", 0.1378, 0.3128, 0.5076], ["B", 0.9658, 0.2351, 0.1968], ["O", 0.9842, 0.3504, 0.6376], ["O", 0.815, 0.4152, 0.9697], ["B", 0.6347, 0.8433, 0.6045], ["B", 0.576, 0.7119, 0.7605], ["O", 0.1956, 0.8344, 0.3706], ["O", 0.8417, 0.7317, 0.8506], ["O", 0.0148, 0.4823, 0.3798], ["O", 0.2936, 0.2794, 0.8799], ["B", 0.0836, 0.5902, 0.1312], ["B", 0.0194, 0.3715, 0.7434], ["O", 0.7858, 0.02, 0.8669], ["O", 0.8578, 0.2135, 0.2421], ["O", 0.6194, 0.3643, 0.9469], ["O", 0.7607, 0.1891, 0.6585], ["O", 0.6019, 0.1409, 0.1743], ["B", 0.3, 0.58, 0.1141], ["O", 0.7605, 0.1821, 0.4036], ["O", 0.4293, 0.505, 0.5977], ["B", 0.1816, 0.1566, 0.2115], ["O", 0.1908, 0.6279, 0.1508], ["B", 0.6556, 0.8616, 0.0777], ["O", 0.3239, 0.6565, 0.3585], ["O", 0.9949, 0.9242, 0.7945], ["B", 0.0478, 0.2773, 0.5625], ["O", 0.263, 0.8815, 0.0445], ["O", 0.4605, 0.1995, 0.0368], ["O", 0.4896, 0.3006, 0.5585], ["Y", 0.0289, 0.7956, 0.2995], ["O", 0.9394, 0.4232, 0.8192], ["B", 0.4138, 0.6482, 0.2776], ["O", 0.2582, 0.1122, 0.2792], ["O", 0.1302, 0.3392, 0.7717], ["B", 0.7041, 0.3938, 0.0061], ["O", 0.1865, 0.2186, 0.1179], ["O", 0.8513, 0.5602, 0.4851], ["B", 0.8405, 0.2035, 0.7315], ["O", 0.6097, 0.7809, 0.5127], ["O", 0.6737, 0.9481, 0.6145], ["O", 0.3114, 0.3941, 0.4825], ["O", 0.6578, 0.986, 0.3786], ["O", 0.1137, 0.9336, 0.1763], ["O", 0.9539, 0.1443, 0.7243], ["O", 0.5177, 0.6399, 0.6936], ["O", 0.8971, 0.3261, 0.4071], ["B", 0.7642, 0.5561, 0.4094], ["B", 0.0716, 0.9412, 0.7155], ["O", 0.9453, 0.9809, 0.2775], ["B", 0.4652, 0.5326, 0.7045], ["B", 0.0958, 0.2349, 0.0456], ["O", 0.999, 0.343, 0.2412], ["B", 0.2686, 0.994, 0.6783], ["O", 0.5272, 0.3368, 0.1544], ["O", 0.259, 0.0274, 0.5764], ["O", 0.7093, 0.8714, 0.176], ["Y", 0.4285, 0.3823, 0.938], ["O", 0.0515, 0.4979, 0.0754], ["O", 0.3034, 0.2542, 0.6148], ["Y", 0.8778, 0.521, 0.1413], ["B", 0.82, 0.6883, 0.9393], ["B", 0.5377, 0.993, 0.3795], ["O", 0.5756, 0.7849, 0.0577], ["O", 0.7998, 0.6493, 0.0309], ["B", 0.3558, 0.9141, 0.9907], ["O", 0.4863, 0.1114, 0.8629], ["O", 0.4796, 0.1527, 0.677]]}, "run_times": ["r²SCAN and HSE06 on the channel's crystal in our DFT code (4 atoms): 11 s on 16 vCPUs (Intel Xeon).", "melt, quench and vibrations of the glass with PET-MAD, 6 runs (125 atoms): 1,165 to 4,901 s each on 4 vCPUs (AMD EPYC, Intel Xeon).", "r²SCAN relaxation of the glass in our DFT code, 6 runs (125 atoms): 415 to 744 s each on 16 vCPUs (AMD EPYC, Intel Xeon).", "levels of the glass in our DFT code, once with HSE06 and twice with dielectric-dependent PBE0, 6 runs (125 atoms): 225 to 675 s each on 16 vCPUs (AMD EPYC, Intel Xeon).", "melt and quench of the insulator on the channel with PET-MAD, 10 runs (302 atoms): 1,506 to 2,390 s each on 16 vCPUs (AMD EPYC).", "r²SCAN relaxation of the stack in our DFT code, 10 runs (392 atoms): 441 to 1,393 s each on 16 vCPUs (AMD EPYC, Intel Xeon)."]}